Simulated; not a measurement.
{"formula": "C19H24N4O2", "space_group": "P1", "property": "effective masses", "method": {"name": "r²SCAN+rVV10 without spin–orbit coupling or phonons, as the bare bands' conductivity masses, averaged over each edge's carriers at 300 K", "program": "The DFT code and BoltzTraP2 26.3.1"}, "notes": ["A carrier's mass is the harmonic mean over directions.", "The distance to the next band is the least at one k-point, among the states within 0.1 eV of the edge.", "Coordinates of k are in the reciprocal axes of the conventional cell.", "The remaining notes are on the crystal's structure and ground state.", "In a crystal of molecules, the gap in r²SCAN+rVV10 was typically 35 to 45% narrower than by G₀W₀ in our tests."], "caution": "Some of these results are doubtful; see the notes after them.", "structure": {"cell": {"a": 4.592, "b": 9.151, "c": 10.539, "alpha": 76.66, "beta": 84.83, "gamma": 77.16}, "sites": [["C", "1a", 0, 0, 0], ["C", "1a", 0.0308, 0.3341, 0.5514], ["C", "1a", 0.0736, 0.2119, 0.4735], ["C", "1a", 0.1433, 0.8367, 0.8465], ["C", "1a", 0.1465, 0.9803, 0.3319], ["C", "1a", 0.1813, 0.0971, 0.9319], ["C", "1a", 0.2545, 0.2175, 0.3593], ["C", "1a", 0.2892, 0.1031, 0.2889], ["C", "1a", 0.3267, 0.9335, 0.7782], ["C", "1a", 0.3459, 0.0637, 0.8208], ["C", "1a", 0.695, 0.3855, 0.063], ["C", "1a", 0.734, 0.4759, 0.8245], ["C", "1a", 0.7067, 0.5872, 0.5896], ["C", "1a", 0.7684, 0.6252, 0.2654], ["C", "1a", 0.7871, 0.7636, 0.0353], ["C", "1a", 0.8068, 0.4803, 0.4933], ["C", "1a", 0.9276, 0.0896, 0.5143], ["C", "1a", 0.964, 0.9745, 0.4449], ["C", "1a", 0.9791, 0.8691, 0.958], ["H", "1a", 0.1468, 0.677, 0.1662], ["H", "1a", 0.1485, 0.5693, 0.367], ["H", "1a", 0.1263, 0.735, 0.8136], ["H", "1a", 0.1797, 0.8893, 0.2787], ["H", "1a", 0.2444, 0.3645, 0.5611], ["H", "1a", 0.1949, 0.1992, 0.9645], ["H", "1a", 0.3534, 0.4347, 0.925], ["H", "1a", 0.3744, 0.3101, 0.3268], ["H", "1a", 0.36, 0.5133, 0.7218], ["H", "1a", 0.4322, 0.108, 0.201], ["H", "1a", 0.4538, 0.907, 0.6915], ["H", "1a", 0.5393, 0.4408, 0.1305], ["H", "1a", 0.4893, 0.1396, 0.7691], ["H", "1a", 0.5418, 0.6862, 0.5417], ["H", "1a", 0.565, 0.829, 0.0562], ["H", "1a", 0.6098, 0.4469, 0.4671], ["H", "1a", 0.7409, 0.2613, 0.1009], ["H", "1a", 0.7577, 0.6823, 0.9784], ["H", "1a", 0.9034, 0.4247, 0.0593], ["H", "1a", 0.787, 0.0836, 0.603], ["H", "1a", 0.8989, 0.6297, 0.6092], ["H", "1a", 0.8477, 0.8807, 0.478], ["H", "1a", 0.8738, 0.0244, 0.0875], ["H", "1a", 0.9507, 0.2893, 0.6504], ["O", "1a", 0.4963, 0.6259, 0.2648], ["O", "1a", 1.0019, 0.4836, 0.8246], ["N", "1a", 0.5744, 0.4283, 0.9345], ["N", "1a", 0.581, 0.516, 0.7125], ["N", "1a", 0.9247, 0.6843, 0.1583], ["N", "1a", 0.9287, 0.5638, 0.3744]], "relaxed_in": "r²SCAN+rVV10", "starting_structure": "a measured one from the Crystallography Open Database"}, "values": {"electron_mass_mₑ": 2.6, "electron_masses_by_direction_mₑ": {"along a": 0.93, "at 15° from the normal to the ac plane": 22, "at 15° from c": 29}, "electron_density_of_states_mass_mₑ": 3.9, "effective_density_of_conduction_states_at_300_K_per_cm3": 2e+20, "conduction_bottom_at": "Γ", "distance_to_the_next_conduction_band_eV": 0.17, "hole_mass_mₑ": 5.7, "hole_masses_by_direction_mₑ": {"at 2° from c": 2.5, "at 5° from a": 11, "at 3° from the normal to the ac plane": 22}, "hole_density_of_states_mass_mₑ": 7.1, "effective_density_of_valence_states_at_300_K_per_cm3": 4.8e+20, "valence_top_at": "zone-boundary point k = (0.5, 0.5, 0)", "distance_to_the_next_valence_band_eV": 0.21}, "ground_state": {"method": "r²SCAN+rVV10", "program": "dft", "energy_above_hull_meV_per_atom": 125, "magnetic_order": "none"}, "notes_on_the_results": {"notes": ["The remaining notes are on the crystal's structure and ground state.", "The crystal's relaxation moved far from the starting structure.", "Its volume ends 8% smaller than in the measured structure from which it began. The calculation leaves out thermal and zero-point expansion."], "on_the_method": {"known_error": "We have no test on crystals of molecules or on bands as narrow as its holes', whose masses depend strongly on the functional, and whose real carriers often hop as small polarons."}}, "run_times": {"this_property": ["r²SCAN+rVV10 single point with band energies, 6 runs (49 atoms, 24 k-points): from 9 s (bands at 1 k-point) to 2.6 min (bands at 320 k-points) on 16 vCPUs, summing to 6.2 min.", "BoltzTraP2, band interpolation and Boltzmann transport (49 atoms, 6 bands, 602 irreducible k-points): 6 s on 4 vCPUs (AMD EPYC).", "Together these used 1.7 vCPU-hours."]}}